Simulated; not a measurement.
{"material": "amorphous SiO₂/largely crystalline HfO₂ with an oxide layer of 75% Mo and 25% La", "family": "dipole layers between amorphous silica and largely crystalline hafnia", "design": {"dopant": "Mo", "codopant": "La", "share": 25}, "added_cations_1e14_per_cm2": {"La": 1.81, "Mo": 5.44}, "method": "Learned potentials made this structure. NEP89 quenched the two films, and PET-MAD relaxed them, and then, with every mass set to 25 u, melted the middle of the stack at 5000 K, held it at 3200 K for 4.5 ps, cooled it to 1400 K in 9 ps and then to 100 K, and relaxed it. r²SCAN at 500 eV (PAW, Γ point, dipole correction) then relaxed it for up to 12 steps, towards 0.12 eV/Å. Atoms tagged 0 stayed where the potentials put them, and those tagged 2 moved as one body. The undoped stacks' and crystalline oxides' values were calculated beforehand in the DFT code, with the same PAW files. A threshold shift is the vacuum step of a blank, which is the same stack with a layer of HfO₂, less this stack's.", "check_against_measurements": "This method missed its check: for six elements, differences between mean shifts were 0.32 V off, where 0.25 was allowed and predicting no change gives 0.44. That supports a large change's direction, and not its size. The other quantities are unchecked. No measured shift was compared for Mo.", "limits": "There is no silicon channel, gate metal or fixed charge, and the layer was put at the interface by hand. The potentials have no explicit long-range electrostatics. PET-MAD's energies favour large dipoles more than r²SCAN's do, so it probably exaggerates differences between layers. The slab's free faces can set its gap. The melt's height is fixed by an assumed volume for each oxide, which the added thickness mostly repeats.", "note": "This is one small glass. Its step scatters from glass to glass by 0.6 to 1.2 V, depending on the layer, so only the mean of many is a prediction. A state's shares are as the DFT code divides it among the atoms, and another division would give other shares.", "zero_of_the_shifts": "The blank only adds HfO₂ to HfO₂, which should shift nothing, yet its vacuum step lies 0.26 ± 0.05 V from that of the stack with no layer, for an unknown cause. So the zero of these shifts is unsure by about that much, and those from the blank were mostly more negative than the measured ones.", "threshold_shift_of_all_cells_V": {"mean": -0.326, "standard_error": 0.084, "cells": 125, "mean_from_the_stack_with_no_layer": -0.053}, "r2SCAN": {"vacuum_step_hafnia_less_silica_eV": -0.444, "slab_gap_eV": 1.739, "highest_filled_state_shares": {"O": 0.95, "Si": 0.0, "Hf": 0.05, "Mo": 0.01, "La": 0.0}, "lowest_empty_state_shares": {"O": 0.39, "Si": 0.0, "Hf": 0.02, "Mo": 0.59, "La": 0.0}, "threshold_shift_V": -1.182, "largest_force_left_eV_per_angstrom": 0.116, "dopants": {"La": {"effective_coordination_number": 6.41, "oxygen_bond_angstrom": 2.48, "share_of_its_oxygens_on_Si": 0.0, "share_of_its_oxygens_on_Hf": 0.75}, "Mo": {"effective_coordination_number": 4.02, "oxygen_bond_angstrom": 1.791, "share_of_its_oxygens_on_Si": 0.13, "share_of_its_oxygens_on_Hf": 0.43}}, "Si_O_Si_bridges": 46, "oxygens_on_one_Si": 4, "O_O_bonds": 0}, "structure_from_the_learned_potentials": {"cell_angstrom": [10.5, 10.5, 31.0], "elements": "O Si O O O O O O O O O O O Si Si Si O O Si Si O O O O Si Si O Si Si O Si O Si O O O O Si O Si Si O O O Si O O O O O Si O O O O O O O Si O Si O Si O O Si Si Si Si O O O O Hf O O O Hf O O O Hf O O Hf O O Hf Hf O O Hf O O O O Hf O O O O Hf Hf O Hf O Hf Hf O Hf O O O Hf O O Hf O O Hf O O O Hf Hf O Hf O O O O Hf Hf O O Hf O O O O O Hf O O O O O Mo O O La Mo O O O O O O Mo O O O O O O O Mo O O La Mo Mo O", "tags": "10011000111011110011001000001110011011000111110101101001111000011100110012112122211122112221111112212122222121121222112122112111221221122111222111111111111111111111111111111", "positions_angstrom": [[5.982, 9.262, 16.54], [8.002, 7.991, 6.325], [7.133, 3.147, 7.696], [7.844, 6.687, 9.836], [0.91, 5.676, 10.713], [8.863, 3.274, 5.788], [6.727, 7.056, 5.938], [1.797, 2.548, 8.775], [9.763, 7.112, 12.351], [4.295, 5.587, 12.904], [3.071, 6.972, 11.057], [3.029, 1.208, 6.861], [2.424, 0.045, 12.914], [7.322, 10.278, 11.466], [9.7, 3.217, 12.089], [3.164, 6.737, 12.677], [7.755, 9.486, 5.663], [6.931, 1.698, 5.439], [4.707, 4.639, 11.631], [3.775, 9.635, 12.805], [6.109, 5.636, 8.071], [7.339, 0.576, 7.799], [8.656, 0.53, 10.898], [2.779, 5.827, 8.676], [5.842, 5.8, 6.484], [6.678, 1.872, 8.566], [9.803, 2.257, 8.244], [6.895, 0.259, 6.241], [4.954, 9.229, 9.813], [1.681, 6.287, 13.17], [0.378, 5.948, 12.246], [10.271, 7.116, 8.456], [10.006, 3.238, 6.925], [2.105, 2.249, 14.576], [5.381, 3.242, 12.048], [5.298, 10.439, 6.243], [5.793, 5.375, 10.685], [6.739, 2.453, 11.685], [10.113, 4.796, 7.371], [2.876, 5.554, 7.077], [8.895, 7.682, 9.114], [6.896, 2.285, 10.084], [8.099, 3.177, 12.175], [6.415, 9.88, 10.177], [9.321, 8.559, 12.952], [9.376, 8.602, 14.526], [8.03, 8.326, 7.91], [3.307, 4.403, 10.81], [1.516, 6.285, 6.492], [4.769, 10.259, 13.958], [10.0, 10.151, 10.772], [4.183, 9.732, 8.408], [6.59, 0.952, 12.312], [0.881, 2.665, 6.276], [4.234, 6.1, 6.353], [9.53, 8.808, 10.052], [3.559, 8.132, 13.357], [4.161, 9.579, 11.223], [2.469, 5.692, 10.234], [3.01, 3.944, 6.883], [10.464, 6.344, 7.032], [6.355, 4.455, 5.669], [4.367, 0.51, 7.446], [10.203, 4.581, 12.765], [0.568, 0.578, 10.005], [6.265, 6.365, 9.513], [2.219, 2.569, 7.195], [7.271, 3.165, 6.083], [0.383, 2.108, 9.442], [5.308, 7.676, 9.549], [9.401, 7.14, 6.026], [5.075, 1.674, 8.349], [7.422, 1.659, 21.749], [9.148, 10.06, 25.133], [2.957, 10.405, 19.39], [9.272, 1.871, 19.837], [5.647, 8.597, 23.74], [9.047, 5.814, 21.494], [2.147, 0.82, 23.553], [2.148, 3.345, 23.741], [7.398, 0.854, 25.509], [9.971, 9.124, 16.376], [7.687, 2.832, 18.11], [0.376, 7.236, 21.891], [7.396, 7.478, 24.03], [3.896, 6.104, 25.501], [1.652, 8.678, 16.143], [7.428, 3.169, 20.13], [2.148, 10.062, 25.134], [3.899, 8.912, 25.561], [9.146, 0.814, 23.55], [5.439, 0.92, 21.342], [8.845, 9.588, 20.38], [10.357, 1.96, 12.906], [0.408, 2.032, 21.919], [7.445, 7.135, 21.938], [0.403, 3.458, 20.194], [3.898, 0.854, 25.504], [2.148, 8.595, 23.742], [3.81, 2.023, 21.945], [5.648, 6.071, 23.548], [2.143, 5.924, 21.27], [3.897, 2.229, 24.034], [9.147, 3.34, 23.745], [5.648, 4.813, 25.13], [7.394, 3.664, 25.56], [3.896, 7.48, 24.031], [9.361, 1.904, 17.594], [7.396, 8.912, 25.556], [4.128, 8.604, 20.206], [4.042, 4.855, 20.703], [0.399, 3.661, 25.56], [1.79, 1.946, 19.862], [5.648, 10.063, 25.133], [9.149, 8.591, 23.742], [0.395, 6.102, 25.51], [9.336, 0.689, 21.449], [3.838, 9.969, 21.704], [9.151, 6.064, 23.549], [2.262, 0.76, 21.476], [2.142, 6.068, 23.551], [3.898, 3.663, 25.559], [0.088, 3.402, 18.071], [0.093, 8.448, 20.311], [0.397, 7.475, 24.035], [9.246, 7.011, 19.785], [5.768, 5.967, 21.343], [1.616, 4.932, 19.664], [0.398, 8.911, 25.561], [7.397, 6.105, 25.501], [9.1, 4.467, 19.92], [2.147, 4.812, 25.133], [7.396, 2.227, 24.035], [0.387, 4.75, 21.797], [3.764, 8.287, 18.032], [0.398, 2.226, 24.034], [5.647, 3.346, 23.739], [1.059, 1.03, 17.46], [3.935, 7.198, 21.839], [5.731, 9.982, 19.967], [5.65, 0.82, 23.552], [9.148, 4.812, 25.133], [0.395, 0.852, 25.505], [8.733, 2.699, 15.84], [0.327, 0.29, 15.11], [8.868, 10.438, 17.339], [6.258, 1.378, 15.89], [4.624, 4.288, 18.79], [6.414, 3.73, 14.618], [10.358, 3.066, 10.622], [9.673, 5.555, 17.814], [2.58, 1.278, 18.241], [5.559, 2.389, 19.974], [0.541, 8.858, 18.338], [7.829, 9.018, 12.371], [3.964, 5.662, 18.114], [2.115, 7.662, 19.94], [6.286, 4.866, 19.449], [7.112, 3.597, 16.152], [5.678, 7.375, 19.886], [10.399, 9.665, 12.287], [7.327, 4.562, 21.699], [5.501, 3.717, 17.262], [8.909, 7.694, 17.136], [3.74, 0.516, 16.786], [1.518, 6.296, 17.351], [5.178, 0.07, 15.774], [7.726, 5.203, 16.496], [0.618, 10.032, 21.443], [7.382, 8.648, 18.756], [2.067, 7.906, 17.688], [1.168, 1.075, 13.83], [3.289, 2.912, 18.141]]}, "structure_after_r2SCAN": {"cell_angstrom": [10.5, 10.5, 31.0], "elements": "O Si O O O O O O O O O O O Si Si Si O O Si Si O O O O Si Si O Si Si O Si O Si O O O O Si O Si Si O O O Si O O O O O Si O O O O O O O Si O Si O Si O O Si Si Si Si O O O O Hf O O O Hf O O O Hf O O Hf O O Hf Hf O O Hf O O O O Hf O O O O Hf Hf O Hf O Hf Hf O Hf O O O Hf O O Hf O O Hf O O O Hf Hf O Hf O O O O Hf Hf O O Hf O O O O O Hf O O O O O Mo O O La Mo O O O O O O Mo O O O O O O O Mo O O La Mo Mo O", "tags": "10011000111011110011001000001110011011000111110101101001111000011100110012112122211122112221111112212122222121121222112122112111221221122111222111111111111111111111111111111", "positions_angstrom": [[6.214, 8.79, 16.259], [8.002, 7.991, 6.325], [7.133, 3.147, 7.696], [7.842, 6.689, 9.833], [0.913, 5.574, 10.678], [8.863, 3.274, 5.788], [6.727, 7.056, 5.938], [1.797, 2.548, 8.775], [9.757, 7.047, 12.19], [4.27, 5.564, 12.894], [3.041, 6.922, 11.049], [3.029, 1.208, 6.861], [2.488, 0.073, 12.939], [7.339, 10.26, 11.459], [9.717, 3.146, 12.105], [3.118, 6.694, 12.669], [7.755, 9.486, 5.663], [6.931, 1.698, 5.439], [4.715, 4.622, 11.629], [3.771, 9.581, 12.771], [6.109, 5.636, 8.071], [7.339, 0.576, 7.799], [8.672, 0.518, 10.895], [2.779, 5.827, 8.676], [5.842, 5.8, 6.484], [6.678, 1.872, 8.566], [9.803, 2.257, 8.244], [6.895, 0.259, 6.241], [4.951, 9.212, 9.803], [1.638, 6.228, 13.144], [0.36, 5.871, 12.195], [10.271, 7.116, 8.456], [10.006, 3.238, 6.925], [1.99, 2.169, 14.734], [5.398, 3.238, 12.058], [5.298, 10.439, 6.243], [5.793, 5.373, 10.686], [6.748, 2.436, 11.697], [10.113, 4.796, 7.371], [2.876, 5.554, 7.077], [8.895, 7.682, 9.114], [6.888, 2.271, 10.086], [8.12, 3.147, 12.151], [6.406, 9.864, 10.185], [9.348, 8.473, 12.869], [9.45, 8.396, 14.431], [8.03, 8.326, 7.91], [3.332, 4.359, 10.788], [1.516, 6.285, 6.492], [4.906, 10.074, 13.835], [10.018, 10.142, 10.761], [4.183, 9.732, 8.408], [6.613, 0.933, 12.307], [0.881, 2.665, 6.276], [4.234, 6.1, 6.353], [9.526, 8.824, 10.016], [3.457, 8.103, 13.333], [4.117, 9.531, 11.184], [2.472, 5.634, 10.225], [3.01, 3.944, 6.883], [10.464, 6.344, 7.032], [6.355, 4.455, 5.669], [4.367, 0.51, 7.446], [10.21, 4.518, 12.774], [0.584, 0.559, 9.98], [6.265, 6.36, 9.515], [2.219, 2.569, 7.195], [7.271, 3.165, 6.083], [0.387, 2.09, 9.437], [5.303, 7.664, 9.528], [9.401, 7.14, 6.026], [5.075, 1.674, 8.349], [7.662, 1.081, 21.599], [9.385, 9.46, 24.982], [3.194, 9.883, 19.225], [9.526, 1.319, 19.698], [5.884, 7.996, 23.588], [9.272, 5.243, 21.338], [2.385, 0.219, 23.402], [2.385, 2.744, 23.59], [7.635, 0.253, 25.358], [10.213, 8.672, 16.269], [7.881, 2.238, 17.987], [0.618, 6.663, 21.721], [7.634, 6.877, 23.878], [4.133, 5.504, 25.35], [1.892, 8.366, 16.03], [7.644, 2.597, 19.998], [2.385, 9.461, 24.983], [4.136, 8.312, 25.41], [9.383, 0.213, 23.399], [5.684, 0.333, 21.192], [9.079, 9.021, 20.228], [10.368, 1.882, 12.91], [0.637, 1.448, 21.771], [7.667, 6.547, 21.768], [0.609, 2.891, 20.071], [4.135, 0.254, 25.353], [2.385, 7.994, 23.591], [4.057, 1.435, 21.795], [5.885, 5.47, 23.397], [2.339, 5.383, 21.102], [4.134, 1.629, 23.883], [9.384, 2.739, 23.594], [5.885, 4.213, 24.979], [7.632, 3.063, 25.408], [4.133, 6.88, 23.88], [9.568, 1.376, 17.448], [7.634, 8.311, 25.405], [4.381, 8.036, 20.053], [4.18, 4.273, 20.499], [0.636, 3.06, 25.408], [2.095, 1.475, 19.764], [5.886, 9.462, 24.982], [9.386, 7.99, 23.59], [0.632, 5.502, 25.358], [9.571, 0.116, 21.3], [4.071, 9.387, 21.546], [9.388, 5.463, 23.397], [2.505, 0.191, 21.336], [2.379, 5.468, 23.4], [4.135, 3.063, 25.408], [0.33, 2.822, 17.939], [0.323, 7.897, 20.154], [0.634, 6.874, 23.884], [9.477, 6.455, 19.628], [5.996, 5.39, 21.2], [1.651, 4.53, 19.452], [0.635, 8.31, 25.41], [7.634, 5.504, 25.35], [9.323, 3.903, 19.776], [2.384, 4.212, 24.981], [7.634, 1.626, 23.884], [0.648, 4.155, 21.669], [4.067, 7.804, 17.874], [0.635, 1.625, 23.882], [5.884, 2.746, 23.588], [1.289, 0.479, 17.371], [4.167, 6.599, 21.675], [5.981, 9.398, 19.812], [5.887, 0.22, 23.401], [9.385, 4.211, 24.982], [0.632, 0.251, 25.354], [8.974, 2.269, 15.732], [0.357, 0.051, 15.066], [9.071, 9.902, 17.27], [6.576, 0.932, 15.762], [4.813, 3.772, 18.651], [6.676, 3.375, 14.566], [10.375, 3.02, 10.635], [10.134, 5.045, 17.698], [2.807, 0.788, 18.129], [5.791, 1.791, 19.832], [0.77, 8.337, 18.218], [7.859, 8.989, 12.34], [4.244, 5.164, 17.942], [2.378, 7.154, 19.76], [6.483, 4.284, 19.356], [7.356, 3.166, 16.107], [5.915, 6.788, 19.737], [10.433, 9.607, 12.25], [7.562, 3.983, 21.57], [5.721, 3.16, 17.14], [9.237, 7.171, 16.948], [4.034, 0.102, 16.712], [1.9, 5.901, 17.072], [5.433, -0.316, 15.641], [7.977, 4.726, 16.584], [0.86, 9.475, 21.266], [7.632, 8.059, 18.593], [2.354, 7.504, 17.53], [1.162, 0.994, 13.875], [3.464, 2.452, 17.974]]}, "run_times": ["melt and quench of 2 cells with the learned potential PET-MAD, 64 runs (173 atoms): 2,351 to 5,609 s each on 4 vCPUs (AMD EPYC, Intel Xeon).", "r²SCAN relaxation, 127 runs (173 atoms): 161 to 933 s each on 16 vCPUs (AMD EPYC, Intel Xeon).", "HSE06 single point, 4 runs (173 atoms): 524 to 1,061 s each on 16 vCPUs (AMD EPYC, Intel Xeon)."]}